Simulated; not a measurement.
{"material": "amorphous Al₂O₃", "defect": "interstitial Mg", "method": "These results are calculated by density functional theory, in the hybrid HSE06 unless a key names another functional. The film is modelled by 6 periodic cells, with no surface, which were chosen from 8 for a low energy and a wide gap. First the learned potential PET-MAD-S 1.6 quenched them from the melt at about 60 K/ps, with springs to keep hot anions from pairing. r²SCAN then aged each by keeping whichever of over 100 local disturbances lowered it, and r²SCAN+rVV10 relaxed it to zero stress. Plain r²SCAN then relaxed its atoms once more. Each site is a random hollow of a cell. The film only relaxes about the defect, and isn't melted or annealed with it, so an impurity that was there during growth may be bonded otherwise. The search can move the defect by a bond or more, and to another place at each charge. Our plane-wave PAW DFT code relaxed each charge at fixed volume and spin, first in r²SCAN (500 eV) from distorted starts and from the neighbouring charges' structures, and then in HSE06 (450 eV) from the best of those, at the k-point (¼, ¼, ¼), with Γ too for the band edges. Spin–orbit coupling and zero-point motion are left out. Charged cells have Kumagai and Oba's correction, and vertical levels that of Gake et al., both in our own code, with the film's dielectric constants from perturbation theory in r²SCAN, at Γ in one to three of its cells.", "known_error": "In our tests, mostly on vacancies, H and main-group guests in oxides and nitrides, a site's thermodynamic level in HSE06 moved by 0.05 eV in VASP at the same structures (root mean square), by 0.2 in a cell four times as large, and by 0.2 with 60% more starts, which moved a mean of six sites by 0.1. Most hardly moved, and a few by 1 eV or more. Those starts moved HSE06's vertical levels by 0.4 eV, and formation energies in both HSE06 and r²SCAN by 0.2, apart from two sites in Si₃N₄. Where we compared them, HSE06's gaps of such cells lay from about 1.5 eV under measured ones (SiO₂ and AlN) to about 1 over (Nb₂O₅), so whether a level near an edge is in a real film's gap isn't settled.", "check_against_measurements": "In HSE06, eleven vertical levels in amorphous oxides were 0.9 eV from measured absorption, photoemission and detrapping energies (root mean square), which misses our bar of 0.6, though an absorption also has the attraction that these leave out. The error in a change was 1.2 eV, against 2.1 for predicting none. HSE06's thermodynamic levels in two silicate glasses failed against redox potentials in melts: under 80% of pairs were in order, and changes were worse than predicting none. A melt compensates each charge and these cells don't, and the errors follow the defect's charge, by about 1 eV for each unit.", "definitions": "A level is the Fermi level at which two relaxed charges are equal in energy, whatever barrier lies between them. A vertical level keeps the atoms of its first charge, and has no attraction between electron and hole. Each method's edges are its own highest filled and lowest empty levels of the same cell with nothing added. They can be tail states, and they and the film's own traps can lie on the miscoordinated atoms that a fast quench leaves. U is the level at which a charge gains an electron less that at which it loses one. It is given only at sites where every carrier is on or beside the defect, and the spin on the Mg changes in both steps with no bond between anions made or broken, so its mean needn't be the difference of the mean levels. A carrier counts as spread if under about half of it lies in a sphere of 15 atoms' volume. So small a cell can't hold a shallow, hydrogen-like state. A state with no unpaired electron is spin-restricted. Each method has its own state of each charge, which is the lowest that it found, except that one with a spread carrier has to be 0.7 eV lower to count, and one with a carrier trapped elsewhere 0.5 eV. Charges that weren't tried can be lower, as the film itself can trap further carriers. A bond is any contact within 0.45 Å of the covalent radii's sum that no third atom bridges at over 80°. Formation energies have the Fermi level at the method's own valence edge, and exchange atoms with hcp Mg. They leave out what the glass itself gained, where undoing the defect shows a gain. If the Mg held all the change, its formal valence would be the charge. An atom's spin or share is that in its Voronoi cell.", "charges_tried": ["+2", "+1", "0"], "site": "2 of 6", "place_angstrom": [10.14, 10.56, 3.52], "the_host_cells_atoms_by_number_of_bonds_in_r2scan": {"Al": {"4": 15, "5": 23, "6": 6}, "O": {"3": 53, "4": 13}}, "structure_before_relaxing_made_from_the_r2scan_host": {"lattice_angstrom": [[10.613, 0.201, -0.081], [0.205, 10.437, 0.081], [-0.082, 0.079, 10.507]], "positions_angstrom": {"Al1": [0.09, 1.56, 0.84], "Al2": [10.36, 4.73, 2.03], "Al3": [6.08, 9.12, 5.41], "Al4": [9.08, 7.19, 0.72], "Al5": [10.92, 10.19, 6.19], "Al6": [1.1, 4.56, 4.69], "Al7": [6.62, 8.23, 0.24], "Al8": [9.06, 8.56, 5.36], "Al9": [1.17, 6.33, 0.69], "Al10": [4.14, 3.89, 6.07], "Al11": [7.08, 5.2, 1.77], "Al12": [8.58, 2.74, 2.85], "Al13": [2.58, 0.48, 10.49], "Al14": [9.51, 4.34, 10.03], "Al15": [2.22, 7.5, 3.26], "Al16": [2.23, 0.08, 2.8], "Al17": [2.49, 2.92, 2.47], "Al18": [5.13, 1.25, 6.06], "Al19": [7.21, 7.86, 8.08], "Al20": [0.53, 5.56, 7.91], "Al21": [8.42, 10.6, 7.16], "Al22": [1.73, 3.21, 9.79], "Al23": [7.7, 0.56, 4.2], "Al24": [4.94, 3.39, 0.65], "Al25": [4.23, 6.46, 1.15], "Al26": [4.42, 6.78, 4.52], "Al27": [8.57, 10.39, 1.24], "Al28": [3.4, 0.84, 7.99], "Al29": [3.11, 9.39, 5.75], "Al30": [7.22, 7.48, 3.51], "Al31": [3.38, 5.25, 9.05], "Al32": [4.31, 8.61, 8.99], "Al33": [5.32, 0.55, 1.58], "Al34": [9.28, 2.84, 5.79], "Al35": [1.35, 7.0, 5.89], "Al36": [0.6, 8.96, 0.97], "Al37": [8.89, 1.88, 8.99], "Al38": [0.77, 8.59, 8.83], "Al39": [8.07, 4.79, 7.88], "Al40": [5.87, 0.5, 9.29], "Al41": [1.98, 2.05, 5.36], "Al42": [5.67, 2.74, 3.42], "Al43": [5.21, 6.2, 7.2], "Al44": [8.29, 5.3, 4.63], "O45": [8.32, 8.74, 7.01], "O46": [2.55, 9.13, 3.89], "O47": [5.61, 7.96, 4.1], "O48": [4.9, 7.86, 0.37], "O49": [7.68, 9.16, 4.2], "O50": [2.32, 1.61, 3.64], "O51": [1.3, 4.11, 2.92], "O52": [4.42, 4.56, 7.69], "O53": [2.65, 3.84, 5.13], "O54": [8.09, 3.51, 9.12], "O55": [4.93, 5.49, 5.53], "O56": [3.56, 0.18, 1.6], "O57": [6.92, 5.65, 3.52], "O58": [7.93, 7.68, 9.81], "O59": [6.89, 6.04, 7.9], "O60": [4.64, 10.19, 5.4], "O61": [0.76, 0.08, 1.77], "O62": [8.58, 7.0, 4.72], "O63": [9.1, 1.82, 7.19], "O64": [3.36, 1.94, 6.51], "O65": [9.35, 4.43, 3.54], "O66": [6.83, 9.94, 0.89], "O67": [7.57, 0.63, 8.7], "O68": [8.4, 4.39, 6.17], "O69": [5.33, 2.82, 5.15], "O70": [6.1, 9.01, 8.99], "O71": [10.71, 7.76, 10.08], "O72": [4.14, 6.87, 8.51], "O73": [3.13, 7.54, 5.64], "O74": [3.75, 6.57, 2.88], "O75": [10.49, 2.8, 9.6], "O76": [10.85, 8.54, 5.49], "O77": [1.85, 2.16, 0.93], "O78": [9.48, 8.92, 1.32], "O79": [8.15, 2.31, 4.53], "O80": [1.4, 6.33, 4.22], "O81": [1.78, 4.55, 8.55], "O82": [2.77, 6.14, 10.64], "O83": [0.5, 5.4, 6.19], "O84": [0.35, 2.83, 5.37], "O85": [1.73, 7.82, 1.67], "O86": [5.88, 7.9, 6.69], "O87": [1.59, 0.27, 5.76], "O88": [7.36, 7.29, 1.71], "O89": [10.36, 6.49, 1.81], "O90": [0.6, 4.6, 0.35], "O91": [8.48, 0.91, 2.59], "O92": [5.16, 1.19, 7.84], "O93": [9.6, 5.42, 8.55], "O94": [9.32, 0.88, 0.03], "O95": [9.36, 10.47, 5.44], "O96": [4.26, 3.12, 2.33], "O97": [1.21, 7.22, 7.77], "O98": [6.96, 3.41, 2.33], "O99": [9.81, 3.02, 1.61], "O100": [6.74, 0.37, 5.86], "O101": [2.28, 1.61, 9.1], "O102": [5.49, 5.13, 0.93], "O103": [5.94, 1.0, 3.18], "O104": [5.6, 1.76, 0.26], "O105": [8.56, 5.19, 0.74], "O106": [3.3, 9.5, 7.62], "O107": [3.5, 3.78, 10.14], "O108": [4.25, 10.33, 9.73], "O109": [1.6, 9.6, 10.1], "O110": [10.49, 9.99, 7.86], "Mg111": [10.14, 10.56, 3.52]}}, "gap_in_hse06_ev": 5.55, "gap_in_r2scan_ev": 4.45, "levels": [{"charges": "+2/+1", "above_valence_edge_in_hse06_ev": 5.43, "below_conduction_edge_in_hse06_ev": 0.12, "above_valence_edge_in_r2scan_ev": 4.48}, {"charges": "+1/0", "above_valence_edge_in_hse06_ev": 3.83, "below_conduction_edge_in_hse06_ev": 1.72, "above_valence_edge_in_r2scan_ev": 3.06}, {"charges": "+2/0", "above_valence_edge_in_hse06_ev": 4.63, "below_conduction_edge_in_hse06_ev": 0.92, "above_valence_edge_in_r2scan_ev": 3.77}], "vertical_levels": [{"from_charge": "+1", "to_charge": "+2", "above_valence_edge_in_hse06_ev": 2.98, "below_conduction_edge_in_hse06_ev": 2.57}, {"from_charge": "0", "to_charge": "+1", "above_valence_edge_in_hse06_ev": 0.81, "below_conduction_edge_in_hse06_ev": 4.74}], "u_by_charge_in_hse06_ev": {"+1": -1.6}, "states_in_hse06": [{"charge": "+2", "unpaired_electrons": 0, "lowest_of_the_charges_tried_at_fermi_levels": "below 4.63 eV", "formation_energy_in_r2scan_ev": -5.19, "correction_included_in_hse06_ev": 1.01, "bonds_of_the_added_Mg": "O at 1.93, O at 2.00, O at 2.01, O at 2.04 Å", "unpaired_electrons_tried_in_either_method": [0], "starts": {"HSE06": 1, "r²SCAN": 11}, "largest_force_ev_per_angstrom": 0.028, "relaxed_positions_of_atoms_that_moved_over_0.15_angstrom": {"Al5": [11.15, 10.2, 6.34], "Al7": [6.71, 8.24, 0.4], "Al13": [2.48, 0.43, 10.33], "Al16": [2.35, 0.12, 2.7], "Al17": [2.51, 2.95, 2.32], "Al23": [7.55, 0.58, 4.27], "Al25": [4.28, 6.31, 1.2], "Al28": [3.09, 0.68, 7.79], "Al29": [3.08, 9.29, 5.51], "Al32": [4.43, 8.34, 9.36], "Al38": [0.62, 8.64, 8.86], "Al40": [5.9, 0.55, 9.13], "Al41": [1.9, 2.13, 5.16], "O48": [5.0, 7.76, 0.52], "O50": [2.52, 1.66, 3.5], "O56": [3.57, 0.1, 1.39], "O61": [0.66, 0.03, 2.02], "O64": [3.18, 1.77, 6.34], "O66": [6.86, 9.88, 1.13], "O70": [6.08, 9.1, 9.22], "O84": [0.32, 3.03, 5.26], "O86": [5.79, 7.95, 6.9], "O87": [0.99, 0.56, 5.07], "O91": [8.59, 0.83, 2.74], "O92": [4.89, 1.01, 7.81], "O94": [9.18, 0.92, 0.08], "O99": [9.89, 2.93, 1.72], "O104": [5.54, 1.6, 0.12], "O106": [2.28, 9.78, 7.04], "O108": [3.64, 9.86, 9.3], "O109": [1.21, 9.84, 10.18], "O110": [10.29, 9.99, 7.86], "Mg111": [10.48, 10.7, 3.76]}}, {"charge": "+1", "unpaired_electrons": 1, "carriers": "on or beside the defect", "formation_energy_in_r2scan_ev": -0.71, "correction_included_in_hse06_ev": 0.39, "bonds_of_the_added_Mg": "O at 2.04, O at 2.06, O at 2.16, O at 2.36, Al at 2.76 Å", "atoms_with_most_spin": [{"atom": "Mg111", "spin": 0.4}, {"atom": "Al8", "spin": 0.12, "from_the_added_atom_angstrom": 2.8, "bonds": "O at 1.75, O at 1.82, O at 1.83, O at 1.97, O at 1.97, Mg at 2.76 Å"}], "other_minima": [{"uncorrected_energy_over_this_in_hse06_ev": -0.44, "unpaired_electrons": 1, "carriers": "some trapped elsewhere in the film"}], "unpaired_electrons_tried_in_either_method": [1], "starts": {"HSE06": 2, "r²SCAN": 20}, "largest_force_ev_per_angstrom": 0.019, "relaxed_positions_of_atoms_that_moved_over_0.15_angstrom": {"O76": [10.88, 8.53, 5.68], "Mg111": [10.17, 9.88, 3.21]}}, {"charge": "0", "unpaired_electrons": 0, "carriers": "on or beside the defect", "lowest_of_the_charges_tried_at_fermi_levels": "above 4.63 eV", "formation_energy_in_r2scan_ev": 2.35, "bonds_of_the_added_Mg": "O at 1.94, O at 2.00, O at 2.12, Al at 2.79, Al at 2.88 Å", "shortest_new_or_shortened_unbridged_contacts_between_the_films_cations": ["Al16–Al36 at 2.68 Å"], "other_minima": [{"uncorrected_energy_over_this_in_hse06_ev": -0.41, "unpaired_electrons": 0, "carriers": "some trapped elsewhere in the film"}], "unpaired_electrons_tried_in_either_method": [0, 2], "starts": {"HSE06": 2, "r²SCAN": 34}, "largest_force_ev_per_angstrom": 0.024, "relaxed_positions_of_atoms_that_moved_over_0.15_angstrom": {"Al1": [0.04, 1.61, 0.64], "Al4": [9.21, 7.35, 0.67], "Al5": [11.44, 10.13, 6.58], "Al8": [9.17, 8.58, 5.46], "Al13": [2.44, 0.14, 10.33], "Al25": [4.27, 6.3, 1.2], "Al26": [4.56, 6.66, 4.5], "Al28": [3.27, 0.85, 7.87], "Al29": [3.34, 9.16, 5.63], "Al32": [4.16, 8.44, 9.47], "Al36": [0.58, 9.19, 1.65], "Al37": [8.71, 1.95, 8.97], "Al38": [0.89, 8.41, 8.97], "Al40": [5.78, 0.45, 9.17], "Al41": [1.91, 2.18, 5.25], "O46": [2.82, 9.07, 3.92], "O48": [4.95, 7.78, 0.57], "O55": [5.08, 5.44, 5.56], "O61": [0.81, -0.01, 0.42], "O66": [6.8, 9.87, 1.02], "O70": [6.03, 8.93, 9.13], "O73": [3.26, 7.38, 5.68], "O76": [11.0, 8.63, 5.62], "O77": [1.77, 2.29, 0.92], "O84": [0.31, 3.06, 5.29], "O87": [1.01, 0.64, 5.36], "O91": [8.6, 0.82, 2.73], "O94": [8.97, 1.17, 0.12], "O99": [10.0, 2.85, 1.84], "O101": [2.16, 1.49, 9.07], "O105": [8.61, 4.95, 0.81], "O106": [2.64, 9.8, 7.11], "O108": [4.22, 10.32, 9.55], "O109": [2.41, 8.86, 9.74], "O110": [10.63, 9.91, 8.08], "Mg111": [10.57, 10.91, 3.93]}}]}